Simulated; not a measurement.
{"formula": "Pd5Ag2", "space_group": "R-3m", "property": "relaxed structure and formation energy", "method": {"name": "r²SCAN", "program": "dft", "known_error": "On alloys and other crystals with few anions or none in our tests, it missed measured formation enthalpies by 0.05 eV per atom and volumes by 1.5% on average. Its competing phases and elements may have used any of our builds. Put on one zero, their energies agreed within 0.13 meV per atom in nine of ten, but about one magnetic run in fifty ended in another state."}, "notes": ["A learned potential took the relaxation's first steps, and DFT finished it. No distortion of lower symmetry was looked for, except any that an order of spins or orbitals brings, so the crystal may be unstable against one.", "The hull is built from a list of measured and predicted phases of these elements, in the same method. Most of those were relaxed by a learned potential and then loosely by DFT, which in a few left the potential's cell as it was.", "In our tests the cohesive energies of 22 transition metals missed by 0.4 eV per atom on average, and a compound carries its elements' errors in proportion.", "The states at the Fermi level are averaged over about 0.1 eV.", "A label such as Pd1 counts that element's sites, in the structure's order.", "The formation energy is relative to fcc Pd (ferromagnetic in r²SCAN, unlike the real metal; the moments lower that metal by about 10 meV per Pd atom) and fcc Ag."], "caution": "Some of these results are doubtful; see the notes after them.", "structure": {"cell": {"a": 4.453, "c": 19.157}, "sites": [["Pd", "3a", 0, 0, 0], ["Pd", "6c", 0, 0, 0.287], ["Pd", "6c", 0, 0, 0.4273], ["Ag", "6c", 0, 0, 0.1425]], "relaxed_in": "r²SCAN", "before_relaxation": {"source": "a calculated one from the Alexandria database", "space_group": "R-3m", "cell": {"a": 4.5, "c": 19.373}, "sites": [["Pd", "3a", 0, 0, 0], ["Pd", "6c", 0, 0, 0.2871], ["Pd", "6c", 0, 0, 0.4271], ["Ag", "6c", 0, 0, 0.1425]]}}, "values": {"formation_energy_eV_per_atom": 0.03, "energy_above_hull_meV_per_atom": 73, "cohesive_energy_eV_per_atom": 3.72, "band_gap_eV": 0.0, "states_at_fermi_level_per_eV_per_atom": 0.96, "unenhanced_sommerfeld_coefficient_mJ_per_K2_per_mol_of_atoms": 2.26, "density_g_per_cm3": 11.32, "volume_Å3_per_atom": 15.67, "magnetic_order": "antiferromagnetic", "kind_of_order_is_decided_in_this_method": false, "net_moment_μB_per_formula_unit": 0.0, "dimensions_of_bonding": 3, "is_polar": false, "nearest_neighbours_Å": {"Pd–Pd": 2.69, "Pd–Ag": 2.73}, "neighbours": {"Pd1": "12 Pd (6 at 2.72 and 6 at 3.14 Å) and 2 Ag at 2.73 Å", "Pd2": "10 Pd (7 at 2.69 to 2.73 and 3 at 3.13 Å) and 4 Ag (1 at 2.77 and 3 at 3.16 Å)", "Pd3": "8 Pd (5 at 2.69 to 2.78 and 3 at 3.14 Å) and 6 Ag (3 at 2.73 and 3 at 3.17 Å)", "Ag": "11 Pd (5 at 2.73 to 2.77 and 6 at 3.16 to 3.17 Å) and 3 Ag at 2.73 Å"}, "lowest_mixture_of_other_formulas": [{"formula": "PdAg", "space_group": "R-3m", "share_of_atoms": 0.571, "formation_energy_eV_per_atom": -0.076, "structure_is_from": "the Materials Project"}, {"formula": "Pd", "share_of_atoms": 0.429}], "energy_above_that_mixture_meV_per_atom": 73}, "notes_on_the_results": {"notes": ["Another structure of this formula, one from Alexandria in space group C2/c, lies 39 meV per atom below the crystal. That structure has a formation energy of −0.009 eV per atom and 15.6 Å³ per atom, and is listed with 14 atoms in its primitive cell. On its own mesh of k-points, that structure's gap is zero in r²SCAN.", "The magnetic order is undecided, since the lowest states are too close to rank with confidence. DFT often gives a metal weak moments that the real one lacks, so this one's may not be real."]}, "run_times": {"relaxation_and_ground_state": ["The learned potential PET-MAD, first guess at the structure, which DFT may not use (7 atoms): 13 s on 4 vCPUs (Intel Xeon).", "r²SCAN single point, 10 runs: from 4 s (7 atoms, 320 k-points, light settings) to 21 s (7 atoms, 864 k-points, spin-polarised) on 4 vCPUs, summing to 2.2 min.", "r²SCAN single point, 5 runs (14 atoms, spin-polarised): from 9 s (432 k-points) to 27 s (160 k-points, light settings) on 16 vCPUs, summing to 93 s.", "r²SCAN relaxation (7 atoms, 392 k-points, spin-polarised, 4 steps): 7 s on 16 vCPUs (AMD EPYC).", "r²SCAN single point with band energies (14 atoms, 432 k-points, bands at 111 k-points, spin-polarised): 47 s on 16 vCPUs (Intel Xeon).", "Together these used 49 vCPU-minutes."]}}